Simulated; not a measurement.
{"formula": "Y2Co2Ge3", "space_group": "Cmcm", "property": "magnetic ground state among collinear orders", "method": {"name": "r²SCAN", "program": "dft", "known_error": "On metals of V to Ni other than oxides and halides in our tests, it told rightly whether a magnet has a net moment or is an antiferromagnet in 82 of 96, made strong magnets' net moments 14% too large on average, and gave moments to 13 of 22 that have no magnetic order. Its competing phases and elements may have used any of our builds. Put on one zero, their energies agreed within 0.13 meV per atom in nine of ten, but about one magnetic run in fifty ended in another state."}, "notes": ["The moments are spins alone, and a site's is that within a sphere whose radius is about 0.4 of its atom's shortest bond.", "A label such as Y2 counts that element's sites, in the structure's order.", "r²SCAN puts the magnetic metals Cr, Fe and Co too low in energy beside many of their compounds, so one that has been made can seem unstable, most of all where that element is among its competing phases.", "Plain r²SCAN's moments in the antiferromagnetic metals that we tested were about right where the measured ones are large, but 1 to 2 μB too high where those are about 2 μB or less. Plain r²SCAN also gives moments, small or large, to many metals that have no magnetic order."], "caution": "Some of these results are doubtful; see the notes after them.", "structure": {"cell": {"a": 4.19, "b": 17.742, "c": 6.697}, "sites": [["Y", "4c", 0, 0.0503, 0.25], ["Y", "4c", 0, 0.8422, 0.25], ["Co", "8f", 0, 0.3056, 0.5712], ["Ge", "4c", 0, 0.2247, 0.25], ["Ge", "8f", 0, 0.4335, 0.0615]], "relaxed_in": "r²SCAN", "starting_structure": "a calculated one from the Alexandria database"}, "values": {"magnetic_order": "antiferromagnetic", "kind_of_order_is_decided_in_this_method": true, "net_moment_μB_per_formula_unit": 0.0, "site_moments_μB": {"Y2": [0.03, -0.03], "Co": [1.52, -1.52]}, "list_of_orders": [{"order": "the ground state's order (spins opposed in none of the Co–Co pairs at 2.35 Å, half at 3.08 Å, none at 4.31 Å and all at 6.91 Å)", "energy_meV_per_magnetic_atom": -15.7}, {"order": "spins opposed in none of the Co–Co pairs at 2.35 Å, half at 3.08 Å, all at 4.31 Å and half at 6.91 Å", "energy_meV_per_magnetic_atom": -12.5}, {"order": "spins opposed in none of the Co–Co pairs at 2.35 Å, half at 3.08 Å, none at 4.31 Å and none at 6.91 Å", "energy_meV_per_magnetic_atom": -10.0}, {"order": "spins opposed in none of the Co–Co pairs at 2.35 Å, none at 3.08 Å, none at 4.31 Å and all at 6.91 Å", "energy_meV_per_magnetic_atom": -3.2}, {"order": "parallel spins", "energy_meV_per_magnetic_atom": 0}, {"order": "spins opposed in all of the Co–Co pairs at 2.35 Å, none at 3.08 Å, all at 4.31 Å and all at 6.91 Å", "energy_meV_per_magnetic_atom": 154}]}, "ground_state": {"method": "r²SCAN", "program": "dft", "energy_above_hull_meV_per_atom": 53}, "notes_on_the_results": {"notes": ["By their coarse meshes of k-points, the list's energies can be several meV off.", "Spins are parallel out to 2.39 Å, and opposed in half of the Co–Co pairs at 3.03 Å and in all at 4.19 Å. The spins form (110) layers 1.6 to 2.5 Å apart, two up and two down.", "This is the lowest state found from 16 collinear starts. The list's distances and energies, per Co, are from rougher runs with fewer k-points, on the structure relaxed from parallel spins. With the two compared states relaxed and with the full k-points, this state lies 27 meV per Co below parallel spins. The list leaves out further states, from +38 up.", "In its magnetic order, a distortion shifts atoms by up to 0.02 Å, which is averaged out in the structure that is given."]}}